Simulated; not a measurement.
{"step": "CH3OH* → CH3* + OH*", "covered_by": "(EtCp)*, 3 in the cell, or 1.8 a nm²", "abbreviations": {"EtCp": "ethylcyclopentadienyl, C7H9"}, "face": "Ru(10-15)", "about": "Part of a network of reactions for the thermal atomic layer deposition of Ru on itself. The slab was cut from the crystal at rev-vdW-DF2's lattice (a = 2.711, c = 4.276 Å), and is 7.2 Å thick, with its lowest 50% of atoms held. It has narrow (0001) terraces, between steps of both close-packed sorts. In rev-vdW-DF2's tests of this slab with Cl, CO and an adatom, a finer k-mesh than the energies' moved an energy of adsorption by up to 0.01 eV (0.6%), a wider cell (where the site was the same) by 0.01 eV (0.6%), and more held layers by 0.13 eV (7.0%), where the percentages are of those energies' mean size.", "method": "Plane-wave PAW DFT in our DFT code. rev-vdW-DF2 made the structures and vibrations, from starts that learned potentials proposed, and r²SCAN+rVV10, optB88-vdW and RPBE are single points on those structures. optB88-vdW is close kin to rev-vdW-DF2, so their agreement shows little. RPBE has no dispersion, so it binds large fragments too weakly, to the slab and to each other. A star marks what is adsorbed. Energies are electronic, with no zero-point energy unless they say so. PET-MAD ran with D3 dispersion. The slab is Ru100, with its lowest 50 atoms held, in a cell of 1.69 nm² by 25 Å, with a dipole correction. Its k-mesh is 2×2 shifted for structures and 2×2 shifted for energies, which are extrapolated from a Gaussian smearing of 0.2 eV. Each energy had a search for lower electronic states. rev-vdW-DF2's also tested for a magnet, and the other methods have spin only where it found one. In a bond or a structure the slab's atoms are marked (s) and the layer's (l), and z is from the slab's highest atom under the layer alone. Atoms count as bonded within 1.22 times the sum of their covalent radii plus 0.1 Å, and hollows of different stacking aren't told apart. Wavenumbers are with the slab held still, so by the reduced mass the stretch of a bond to one of its atoms is too low, by up to about half where that atom is much the lighter. The layer is held still too, so the stretch of a heavy atom's bond to one of its light atoms can be several times too low. The layer's copies are spectators, and whatever the equation names is added to them. Every structure has that same count, which stay whole on the slab but are arranged anew, and its energy is taken against the layer alone, as its own search arranged it, which needn't be the lowest way. What is added can squeeze the spectators into the rest of a small cell, which can cost more than on a wide face at this coverage. Only a metal atom that is added, bare or in a complex, may bond to spectators, and not if one of its ligands is their like. Any other bond to one counts as another species, and so as another step. Whether such a layer would form, or last at a process's temperature, isn't tested here. Each reactant and product is at its lowest found, in a cell of its own with the whole layer.", "the_layer_alone_in_rev-vdW-DF2": {"copies_by_their_bonds": {"C to 1 Ru (×4)": 2, "C to 1 Ru (×5)": 1}}, "search": "The learned potential PET-MAD began 18 scans and 40 guesses with the bonds half made, tried tops in 112 further arrangements of the spectators, and refined the lowest. DFT tried 3 of its lowest paths, and a lower one may exist. Moves between sites, of the spectators too, are taken to be faster than the step.", "known_errors": ["Against 15 barriers of small molecules on Ru, Rh, Ir and NiAl, derived from measurements (three are those of functionals that match molecular beams, one of them RPBE), the mean absolute error was 0.41 eV (46% of the mean size) in rev-vdW-DF2, 0.50 (55%) in r²SCAN+rVV10, 0.35 (39%) in optB88-vdW and 0.16 (18%) in RPBE. On average rev-vdW-DF2 put the 7 from the gas 0.56 eV (77%) too low, the 5 splittings on the surface 0.29 eV (31%) too low and the 3 recombinations 0.28 eV (22%) too high. In rev-vdW-DF2, 29 differences between them of over 0.2 eV (0.87 on average) were 58% off, and 86% had the right sign. So rev-vdW-DF2 missed our pass mark (0.2 eV and 25%, with differences under 50% off and 85% right in sign). RPBE met it. Trends between faces are barely tested. No measured case had a halogen, a precursor or a large ligand, or was on Mo or a silicide.", "That check is of clean faces. Among spectators only two values were checked, water's binding among O on Ru and CO's barrier to burning among O on Rh (with 0.44 of a layer, against the measured 0.5), and the mean absolute error was 0.18 eV (20% of the mean size) in rev-vdW-DF2, 0.33 (37%) in r²SCAN+rVV10, 0.18 (21%) in optB88-vdW and 0.27 (30%) in RPBE. These are too few for a pass.", "A lower arrangement may exist. A fragment that is no step's reactant has seldom had such a start.", "Of 161 random states and tops on covered faces, a search twice as long from another seed found one lower by over 0.1 eV for 29 (18%), by 1.12 eV at most, and only a higher one for 25. It found one for 1 of the 2 that had none.", "In 14 random cases with no spin in the narrower cells, VASP's r²SCAN+rVV10 gave the saddles' heights over their two ends within 0.008 eV of this program's on average (1.0% of their mean size), and 0.04 eV at worst."], "outcome": "On the lowest proposed path DFT couldn't converge this step's saddle, so the barrier is only an estimate, which may be too high or too low. The top is no stationary point: DFT relaxed it with its reacting coordinates held where PET-MAD's path was highest, and with springs on any other bond within the adsorbate that was about to part. ", "top_above_the_reactants_eV": {"clean": {"rev-vdW-DF2": 1.18, "r²SCAN+rVV10": 1.24, "optB88-vdW": 1.22, "RPBE": 1.31}}, "top_above_the_free_molecule_eV": {"clean": {"rev-vdW-DF2": 0.16, "r²SCAN+rVV10": 0.04, "optB88-vdW": 0.18, "RPBE": 0.9}}, "top_above_the_products_eV": {"clean": {"rev-vdW-DF2": 2.53, "r²SCAN+rVV10": 2.73, "optB88-vdW": 2.53, "RPBE": 2.58}}, "reaction_energy_eV": {"covered": {"rev-vdW-DF2": -1.34, "r²SCAN+rVV10": -1.53, "optB88-vdW": -1.32, "RPBE": -1.18, "range": "0.35 eV, 26% of their mean size (0.21 eV without RPBE)", "signs": "agree"}, "clean": {"rev-vdW-DF2": -1.35, "r²SCAN+rVV10": -1.49, "optB88-vdW": -1.31, "RPBE": -1.27}}, "in_rev-vdW-DF2": {"apart": {"CH3OH*": "O to 1 Ru", "CH3*": "C to 2 Ru; H to 1 Ru", "OH*": "O to 2 Ru"}, "at_the_top": {"bonds_to_the_slab_Å": {"C1–Ru(s)": [2.08], "O5–Ru(s)": [1.94]}, "own_bonds_Å": {"C1–H2": 1.09, "C1–H3": 1.12, "C1–H4": 1.09, "O5–H6": 0.98}, "bader_charge_e": -0.66, "bader_charges_e": {"C1": -0.2, "H2": 0.04, "H3": -0.06, "H4": 0.03, "O5": -0.98, "H6": 0.51}, "work_function_eV": {"the_layer_alone": 3.8, "with_it": 3.95}, "wavenumbers_cm-1": "170i 67 119 265 362 450 468 494 582 595 728 1083 1334 1392 2778 3008 3097 3529", "to_the_nearest_spectators_Å": ["H3–H(l) 2.15", "H6–H(l) 2.15", "H2–H(l) 3.00"]}}, "notes": ["Some of the clean face's values are from a cell of another width."], "doubts": ["The barrier to getting through the layer from the gas has no estimate here, and may be what limits this step."], "notes_on_the_results": {"doubts": ["Another path has a saddle in rev-vdW-DF2, at +0.74 eV from this top."]}, "run_times": ["a search for a fragment's layers with the learned potential PET-MAD (260 atoms): 8,901 s on 16 vCPUs (AMD EPYC).", "anneals by molecular dynamics, and relaxations with a learned potential, and not DFT (148 atoms): 145 s on one shared H100.", "relaxations with a learned potential, and not DFT (148 atoms): 2 s on one shared H100.", "rev-vdW-DF2 relaxation of a slab in our DFT code, 4 runs (148 atoms): 426 to 940 s each on 16 vCPUs (AMD EPYC).", "rev-vdW-DF2 single point on a slab in our DFT code, with a search for lower electronic states, 4 runs (148 to 154 atoms): 83 to 1,580 s each on 16 vCPUs (AMD EPYC, Intel Xeon).", "a search for a fragment's poses with the learned potential PET-MAD (106 atoms): 294 s on 16 vCPUs (Intel Xeon).", "a search for a step's saddles with the learned potential PET-MAD, 2 runs (106 to 154 atoms): 3,704 to 5,632 s each on 16 vCPUs (AMD EPYC, Intel Xeon).", "a search for a fragment's poses among spectators with the learned potential PET-MAD (154 atoms): 1,236 s on 16 vCPUs (Intel Xeon).", "rev-vdW-DF2 search for a saddle and its ends in our DFT code, with the learned potential PET-MAD choosing the steps (154 atoms): 27,485 s on 16 vCPUs (Intel Xeon).", "r²SCAN+rVV10 single point on a slab in our DFT code, with a search for lower electronic states, 2 runs (148 to 154 atoms): 333 to 362 s each on 16 vCPUs (AMD EPYC).", "optB88-vdW single point on a slab in our DFT code, with a search for lower electronic states, 2 runs (148 to 154 atoms): 176 to 184 s each on 16 vCPUs (Intel Xeon).", "RPBE single point on a slab in our DFT code, with a search for lower electronic states, 2 runs (148 to 154 atoms): 116 to 281 s each on 16 vCPUs (Intel Xeon).", "rev-vdW-DF2 force constants of an adsorbate by finite differences in our DFT code (154 atoms): 1,254 s on 16 vCPUs (AMD EPYC)."]}